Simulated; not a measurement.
{"reaction": "InH3(NHMe2) → InH3 + HNMe2", "what": "Loss of NHMe2 from (dimethylamine)trihydridoindium as a neutral molecule, in the gas", "ligands": {"NHMe2": "dimethylamine"}, "about": "Each species is calculated as one uncharged molecule in vacuum, in its lowest form found, whatever its form in a real solid, liquid or vapour. Molecules are chosen to fill series, and some have never been made.", "series": ["Loss of NHMe2 from MH3(NHMe2) as a neutral molecule, in the gas", "Loss of L from InH3L as a neutral molecule, in the gas", "Loss of NHMe2 from In(NHMe2)Z3 as a neutral molecule, in the gas"], "method": {"program": "The DFT code, in Gaussian basis sets, with all electrons and scalar relativity (X2C).", "structures": "Shapes, conformers and spins were searched with the learned potential OrbMol-v2. The lowest few of each spin were then relaxed in PBE0-D3(BJ), which also gave the harmonic vibrations. That used x2c-TZVPPall on C and H, and the energies' basis on other atoms.", "energies": "Single points on those structures, each with a search for lower electronic states, in x2c-TZVPPall (quadruple zeta from K on) with added diffuse functions, and with no counterpoise correction. Open shells are unrestricted, and so is a singlet where that lowers it. Each species has the spin that is lowest in ωB97M-V, which is the main method. ωB97M(2) is a double hybrid.", "CCSD(T)": "On restricted Hartree–Fock orbitals, in x2c-TZVPPall, plus MP2's change on going to x2c-QZVPPall with added diffuse functions. Hf to Hg instead have cc-pwCVTZ-PP and cc-pwCVQZ-PP, with core potentials. The valence is correlated, with any shells just under it, and the rest is frozen. It isn't extrapolated to a complete basis.", "thermal_terms": "An ideal gas at 1 bar, of rigid rotors with PBE0-D3(BJ)'s unscaled harmonic vibrations. The entropy of modes under about 100 cm⁻¹ is damped by Grimme's formula. Only one conformer counts, so entropies and free energies of floppy molecules are rough. All the methods share these terms, and the spin–orbit shift.", "charges_and_bond_orders": "Intrinsic charges and spin populations come from the DFT code's own form of intrinsic atomic orbitals, and bond orders are Wiberg–Mayer indices in similar orbitals.", "spin_orbit_coupling": "Its shift is that of self-consistent two-component PBE0, in a triple-zeta basis with spin–orbit core potentials on heavy atoms. A light degenerate radical has its first-order lowering instead, and a free F, Cl or Br atom has its hydride's shift plus that lowering (an atom's from the DFT code's built-in PBE atom)."}, "check_against_measurements": "On 25 measured binding enthalpies of neutral ligands (mostly CO on transition metals, and amines and ethers on group 13), ωB97M-V is off by a mean of 13 kJ/mol (12%), and misses the marks that were set beforehand. Its changes between like molecules are 52% off, and 23 of the 27 clear ones have the right sign. The other methods' mean errors are PBE0-D3(BJ) 14% (a miss), r²SCAN-D4 17% (a miss), ωB97M(2) 27% (a miss), CCSD(T) 9.9% on 18. CCSD(T)'s leaves out 2 cases with a free Cu atom or opposed spins, withheld by a rule made after this check showed that such values can be far off.", "check_of_the_search": "Of 139 random reactions that were searched again, with 2.5 times the effort and other random starts, 0 of 263 species and 2 of 32 saddles came out over 4 kJ/mol lower. The largest fall in a barrier was 41 kJ/mol (13%). The reaction enthalpies moved by a mean of 0.1 kJ/mol (0.04%). That leaves out 1 whose repeat hadn't ended.", "products_less_reactants": {"enthalpy_at_298_K_kJ_per_mol": {"ωB97M-V": 88.5, "PBE0-D3(BJ)": 86.9, "r²SCAN-D4": 91.3, "ωB97M(2)": 92.3, "CCSD(T)": 92.0}, "agreement": "The 5 values agree on its sign. They span 5 kJ/mol, or 6% of ωB97M-V's.", "its_parts_kJ_per_mol": {"ωB97M-V electronic energy": 97.3, "spin–orbit shift": -0.2, "PBE0-D3(BJ) zero-point energy": -10.4, "heating to 298 K": 1.8}, "PBE0-D3(BJ)_entropy_at_298_K_J_per_mol_K": 137, "ωB97M-V_Gibbs_energy_at_1_bar_kJ_per_mol": {"298 K": 48, "500 K": 19, "700 K": -8}, "D3(BJ)_dispersion's_part_of_PBE0's_value_kJ_per_mol": 10.6}, "the_broken_bond_in_PBE0-D3(BJ)": {"ligand": "NHMe2", "distances_Å": {"In–N": 2.37}, "bond_order": 0.36, "relaxed_force_constant_N_per_m": 74, "ligand's_intrinsic_charge_e": 0.23, "ligand's_Bader_charge_e": 0.1, "electronic_energy_to_part_the_unrelaxed_fragments_kJ_per_mol": 105, "their_relaxation_afterwards_kJ_per_mol": {"the rest": -8, "the ligand": -1}}, "ceilings_on_the_rate": {"method": "A rough ceiling, as no path was searched: the equilibrium constant, times the rate at which the two products would rejoin if every collision of hard spheres 5 Å across did so, and at most kT/h. A barrier to rejoining, a change of spin or the need to line up makes the real rate lower, perhaps by powers of ten. It's the forward rate alone, in the high-pressure limit, so a small molecule at a reactor's pressure can be far slower, and a surface far faster. The rates aren't checked against measurements, and an error of 10 kJ/mol changes one 8-fold at 300 °C. The methods share their entropies, whose error can be tenfold too, and isn't in the spread.", "200 °C": {"log10_of_the_rate_per_s": {"ωB97M-V": 7.3, "PBE0-D3(BJ)": 7.5, "r²SCAN-D4": 7.0, "ωB97M(2)": 6.9, "CCSD(T)": 6.9}, "spread_across_methods_in_powers_of_ten": 0.6, "in_ωB97M-V": {"set_by": "the products' parting", "ΔH_kJ_per_mol": 87, "log10_of_the_prefactor_of_exp(−ΔH/RT)_per_s": 16.8}}, "300 °C": {"log10_of_the_rate_per_s": {"ωB97M-V": 8.9, "PBE0-D3(BJ)": 9.1, "r²SCAN-D4": 8.7, "ωB97M(2)": 8.6, "CCSD(T)": 8.6}, "spread_across_methods_in_powers_of_ten": 0.5, "in_ωB97M-V": {"set_by": "the products' parting", "ΔH_kJ_per_mol": 85, "log10_of_the_prefactor_of_exp(−ΔH/RT)_per_s": 16.7}}, "400 °C": {"log10_of_the_rate_per_s": {"ωB97M-V": 10.1, "PBE0-D3(BJ)": 10.2, "r²SCAN-D4": 9.9, "ωB97M(2)": 9.8, "CCSD(T)": 9.8}, "spread_across_methods_in_powers_of_ten": 0.4, "in_ωB97M-V": {"set_by": "the products' parting", "ΔH_kJ_per_mol": 84, "log10_of_the_prefactor_of_exp(−ΔH/RT)_per_s": 16.6}}}, "species": [{"species": "InH3(NHMe2)", "name": "(dimethylamine)trihydridoindium", "formula": "C2H10InN", "spin": "singlet", "starts_relaxed": {"by the learned potential": 32, "by DFT, until clearly higher": 1}, "in_PBE0-D3(BJ)": {"bonds_to_the_centre": [{"ligand": "H", "count": 3, "distances_Å": {"In–H": 1.74}, "bond_order": 0.93, "relaxed_force_constant_N_per_m": 176, "ligand's_intrinsic_charge_e": -0.21}, {"ligand": "NHMe2", "count": 1, "distances_Å": {"In–N": 2.37}, "bond_order": 0.36, "relaxed_force_constant_N_per_m": 74, "ligand's_intrinsic_charge_e": 0.23}], "angles_degrees": {"H–In–H": [119], "H–In–N": [95, 97]}, "centre's_charge_e": {"intrinsic": 0.39, "Bader": 1.12}, "dipole_moment_D": 4.56, "highest_filled_level_eV": -7.28, "orbital_gap_eV": 6.72, "zero_point_energy_kJ_per_mol": 297.0, "entropy_at_298_K_J_per_mol_K": 363, "strongest_harmonic_infrared_bands_[cm⁻¹,km/mol]": [[602, 290], [626, 321], [932, 81], [1749, 702], [3028, 99]], "atoms_Å": "In 0.000 0.000 0.000; H 1.233 -0.985 -0.731; H 0.150 1.732 -0.091; H -1.573 -0.690 0.277; C 2.167 0.293 2.332; N 0.784 -0.166 2.231; C -0.104 0.545 3.147; H 2.551 0.216 3.355; H 2.215 1.336 2.018; H 2.795 -0.294 1.664; H 0.749 -1.156 2.440; H -1.112 0.139 3.067; H -0.136 1.597 2.861; H 0.236 0.473 4.186"}}, {"species": "InH3", "name": "indium trihydride", "formula": "H3In", "spin": "singlet", "starts_relaxed": {"by the learned potential": 16, "by DFT, until clearly higher": 3}, "in_PBE0-D3(BJ)": {"bonds_to_the_centre": [{"ligand": "H", "count": 3, "distances_Å": {"In–H": 1.725}, "bond_order": 0.94, "relaxed_force_constant_N_per_m": 189, "ligand's_intrinsic_charge_e": -0.18}], "angles_degrees": {"H–In–H": [120]}, "centre's_charge_e": {"intrinsic": 0.55, "Bader": 1.1}, "dipole_moment_D": 0.0, "highest_filled_level_eV": -8.17, "orbital_gap_eV": 6.27, "zero_point_energy_kJ_per_mol": 43.5, "entropy_at_298_K_J_per_mol_K": 229, "strongest_harmonic_infrared_bands_[cm⁻¹,km/mol]": [[603, 333], [622, 185], [1812, 604]], "atoms_Å": "In 0.000 0.000 0.000; H -1.164 -0.651 -1.095; H 1.631 -0.562 -0.040; H -0.467 1.212 1.135"}}, {"species": "HNMe2", "name": "dimethylamine", "formula": "C2H7N", "smiles": "CNC", "spin": "singlet"}], "run_times": ["search over shapes, conformers and spins, with the learned potential OrbMol-v2, 3 runs (4 to 14 atoms): 14 to 87 s each on 4 vCPUs (AMD EPYC).", "PBE0-D3(BJ) relaxations and vibrations, in the DFT code, 3 runs (4 to 14 atoms): 17 to 136 s each on 4 vCPUs (AMD EPYC).", "single points in four functionals, with PBE0's charges and bond orders, in the DFT code, 3 runs (4 to 14 atoms): 23 to 137 s each on 4 vCPUs (AMD EPYC).", "PBE0 single points without and with spin–orbit coupling, in the DFT code, 3 runs (4 to 14 atoms): 4 to 13 s each on 4 vCPUs (AMD EPYC).", "CCSD(T) in a triple-zeta basis, and MP2 in a quadruple-zeta one, in the DFT code (14 atoms): 59 s on 16 vCPUs (AMD EPYC).", "CCSD(T) in a triple-zeta basis, and MP2 in a quadruple-zeta one, in the DFT code (4 atoms): 9 s on 4 vCPUs (AMD EPYC).", "CCSD(T) in a triple-zeta basis, and MP2 in a quadruple-zeta one, in the DFT code (10 atoms): 11 s on 8 vCPUs (AMD EPYC).", "PBE0-D3(BJ) single points of the two unrelaxed fragments, in the DFT code (4 atoms): 9 s on 4 vCPUs (AMD EPYC)."]}